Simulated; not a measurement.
{"formula": "Ba6Er2Ga4O15", "space_group": "P2/c", "property": "effective masses", "method": {"name": "r²SCAN without spin–orbit coupling or phonons, as the bare bands' conductivity masses, averaged over each edge's carriers at 300 K", "program": "Our DFT code and BoltzTraP2 26.3.1"}, "notes": ["A carrier's mass is the harmonic mean over directions.", "The distance to the next band is the least at one k-point, among the states within 0.1 eV of the edge.", "A density-of-states mass gives the effective density of states at 300 K, and can lie under the conductivity mass where a band isn't parabolic.", "Real 4f levels, which are left out, can lie within the gap, and then take the place of a band edge.", "The remaining notes are on the crystal's structure and ground state.", "Er is calculated as trivalent, with its 4f electrons held in the core, so their moment and levels are left out. Its PAW file is pslibrary's, regenerated with an added f projector that was set by agreement with VASP.", "The gap in r²SCAN is usually too narrow, but the 4f levels that are left out, above all Pr's and Tb's, can really lie inside a wide gap, and make the real one narrower still."], "caution": "Some of these results are doubtful; see the notes after them.", "values": {"electron_mass_mₑ": 0.49, "electron_masses_by_direction_mₑ": {"at 4° from the normal to the bc plane": 0.39, "along b": 0.53, "at 4° from c": 0.6}, "electron_density_of_states_mass_mₑ": 0.48, "effective_density_of_conduction_states_at_300_K_per_cm3": 8.4e+18, "conduction_bottom_at": "Γ", "distance_to_the_next_conduction_band_eV": 0.17, "hole_mass_mₑ": 10, "hole_masses_by_direction_mₑ": {"at 25° from the normal to the bc plane": 7.3, "at 2° from [10−1]": 13, "along b": 14}, "hole_density_of_states_mass_mₑ": 8.1, "effective_density_of_valence_states_at_300_K_per_cm3": 5.8e+20, "valence_top_at": "Γ", "distance_to_the_next_valence_band_eV": 0.0}, "structure": {"cell": {"a": 7.919, "b": 5.956, "c": 18.426, "beta": 91.33}, "sites": [["Ba", "2e", 0, 0.2226, 0.25], ["Ba", "2f", 0.5, 0.1747, 0.25], ["Ba", "4g", 0.0258, 0.25, 0.5898], ["Ba", "4g", 0.4997, 0.254, 0.9212], ["Er", "4g", 0.2468, 0.2485, 0.4104], ["Ga", "4g", 0.23, 0.2716, 0.767], ["Ga", "4g", 0.2452, 0.2459, 0.0579], ["O", "2e", 0, 0.6951, 0.25], ["O", "4g", 0.046, 0.2661, 0.1083], ["O", "4g", 0.2323, 0.0125, 0.5014], ["O", "4g", 0.2329, 0.4856, 0.992], ["O", "4g", 0.2467, 0.045, 0.8365], ["O", "4g", 0.2781, 0.461, 0.3117], ["O", "4g", 0.3118, 0.1659, 0.683], ["O", "4g", 0.4687, 0.2538, 0.0899]], "relaxed_in": "r²SCAN", "starting_structure": "a calculated one from the Materials Project"}, "ground_state": {"method": "r²SCAN", "program": "our DFT code", "energy_above_hull_meV_per_atom": 0, "magnetic_order_without_4f_moments": "none"}, "notes_on_the_results": {"on_the_method": {"known_error": "We have no test on bands as narrow as its holes', whose masses depend strongly on the functional, and whose real carriers often hop as small polarons."}}, "run_times": {"this_property": ["Our DFT code, r²SCAN single point with band energies, 7 runs (54 atoms, 12 k-points): from 12 s (bands at 1 k-point) to 4.9 min (bands at 320 k-points) on 16 vCPUs (AMD EPYC), summing to 13 min.", "BoltzTraP2, band interpolation and Boltzmann transport (54 atoms, 25 bands, 398 irreducible k-points): 15 s on 4 vCPUs (AMD EPYC).", "Together these used 3.4 vCPU-hours."]}}